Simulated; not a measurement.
{"formula": "La2Au3Zn4Sn", "space_group": "P-4m2", "property": "Mössbauer parameters", "of": {"nucleus": "197Au"}, "method": {"name": "r²SCAN", "program": "dft", "known_error": "Those of linear gold(I) were 11 to 38% too small, and those of square-planar gold(III) up to 1.9 mm/s off, most of all where the measured one is near zero."}, "notes": ["Spin–orbit coupling is left out, which can move the gradients at and beside Au and Sn. In our tests it moved some heavy elements' by next to nothing, and Bi's in Bi₂Se₃ by over half.", "The line was fitted to shifts from −1.47 to +2.45 mm/s, so one outside that range may be further off."], "structure": {"cell": {"a": 4.397, "c": 10.928}, "sites": [["La", "2g", 0, 0.5, 0.2572], ["Au", "1a", 0, 0, 0], ["Au", "2g", 0, 0.5, 0.628], ["Zn", "1c", 0.5, 0.5, 0.5], ["Zn", "1d", 0, 0, 0.5], ["Zn", "2g", 0, 0.5, 0.8586], ["Sn", "1b", 0.5, 0.5, 0]], "relaxed_in": "r²SCAN", "starting_structure": "a calculated one from the Alexandria database"}, "values": {"sites": {"Au1": {"isomer_shift_mm_per_s": null, "quadrupole_splitting_mm_per_s": -1.17, "Vzz_1e21_V_per_m2": -11.0, "asymmetry": 0, "Vzz_axis": "along c"}, "Au2": {"isomer_shift_mm_per_s": null, "quadrupole_splitting_mm_per_s": -0.71, "Vzz_1e21_V_per_m2": -6.27, "asymmetry": 0.63, "Vzz_axis": "along c (towards a neighbouring Zn)"}}}, "ground_state": {"method": "r²SCAN", "program": "dft", "energy_above_hull_meV_per_atom": 38, "magnetic_order": "none"}, "notes_on_the_results": {"notes": ["The parameters are for atoms at rest. Velocities are for the γ ray of 77.3 keV. The splitting has the sign of eQVzz, for the ground level's tabulated quadrupole moment Q of +547 mb (Stone, IAEA, INDC(NDS)-0833, 2021). A site's number counts its element's sites in the structure's order.", "At Au1 the isomer shift comes out as +3.01 mm/s.", "At Au2 the isomer shift comes out as +4.98 mm/s.", "By Löwdin's projections in the DFT code, Au1's d orbitals hold 9.70 electrons, and dxy + dx²−y² − (dxz + dyz)/2 − dz² is +0.01, with z along the axis of Vzz; Au2's d orbitals hold 9.69 electrons, and dxy + dx²−y² − (dxz + dyz)/2 − dz² is −0.01, with z along the axis of Vzz. These counts move charge from anions to cations, so they compare only between sites with like neighbours, and to about 0.03 electron. A positive imbalance makes Vzz more positive, but uneven p orbitals, which aren't counted, often outweigh it.", "The isomer shift is against a source in Pt, from the density at the nucleus by a straight line that is fitted to the measured shifts of 12 sites. It misses those by nearly a fifth of their range, so the shift isn't given as a value."]}, "run_times": {"this_property": ["r²SCAN single point with electric field gradients (10 atoms, 1,960 k-points): 3.6 min on 4 vCPUs (Intel Xeon).", "r²SCAN single point with electric field gradients on a coarser k-mesh as a check (10 atoms, 864 k-points): 1.7 min on 4 vCPUs (Intel Xeon).", "r²SCAN single point (10 atoms, 384 k-points): 48 s on 4 vCPUs (AMD EPYC).", "Together these used 25 vCPU-minutes."]}}